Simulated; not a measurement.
{"formula": "W", "space_group": "Pm-3n", "property": "surface energy and work function", "of": {"face": "(1 1 1)", "termination": "half a plane of W, with 3 W at 0.73 Å beneath it as cut"}, "method": {"name": "r²SCAN on a slab", "program": "dft", "known_error": "In our r²SCAN tests, work functions were 0.2 eV too low on average and up to 0.7 (37 faces of 16 crystals), and five elements' mean surface energies within 21% of measurement; compounds' are untested."}, "notes": ["The surface stress is rough: in our test on one face of a metal, it went from 0.8 to 1.9 N/m with the mesh and the thickness.", "The cut leaves half of one plane on each side, and a face that ends in a whole plane can have very different values.", "The cut breaks 61.0 W–W (2.53 to 3.10 Å) bonds per nm², for the two new faces together.", "The slab is bare and stoichiometric. A learned potential (PET-OMat) chose its cut and starting positions, from which r²SCAN relaxed it. A reconstruction may have been missed, and no other thickness was tried.", "The values leave out spin–orbit coupling.", "The remaining notes are on the crystal's structure and ground state.", "A real form can lie above another if it is made at high pressure or temperature. DFT can also misrank two forms, as r²SCAN puts rutile above anatase, and hcp Co above bcc."], "values": {"surface_energy_J_per_m2": 3.94, "work_function_eV": 4.33, "tensile_surface_stress_averaged_over_directions_N_per_m": 3.7, "outer_atoms_move_out_from_slab_middle_A": {"W": -0.27}}, "measured": ["Measured on W (Im-3m): mean surface energy 2.9 J/m² (crystal-vapor).", "Measured on W (Im-3m): mean surface energy 2.9 J/m².", "Measured on W (bcc, Im-3m): mean surface energy 2.8 J/m².", "Measured on W (Im-3m): work function 4.39 eV (single crystal, (111) face, Nichols data set).", "Measured on W (bcc, Im-3m): work function 4.4 eV (single crystal, (111) face, thermionic emission).", "Measured on W (Im-3m): work function 4.38 eV ((111) face, thermionic)."], "structure": {"cell": {"a": 5.054}, "sites": [["W", "2a", 0, 0, 0], ["W", "6c", 0.25, 0, 0.5]], "relaxed_in": "r²SCAN", "starting_structure": "a calculated one from the Open Quantum Materials Database", "slab": {"atoms": 64, "thickness_A": 11.7, "surface_cell": {"a": 7.15, "b": 12.38, "gamma": 90.0}}}, "ground_state": {"method": "r²SCAN", "program": "dft", "energy_above_hull_meV_per_atom": 111, "magnetic_order": "none"}, "notes_on_the_results": {"notes": ["Another cut of this face gives 3.95 J/m², as the mean of its two sides.", "The remaining notes are on the crystal's structure and ground state.", "The crystal lies 111 meV per atom above another structure of this formula, a measured one (COD 9006486) in space group Im-3m."]}, "run_times": {"this_property": ["The learned potential PET-OMat, first guess at the structure, which DFT may not use (8 atoms): 8 s on 4 vCPUs (AMD EPYC).", "The learned potential PET-OMat, screening and relaxations of candidate slabs, 3 runs (at most 112 atoms): from 33 s (1 face) to 1.8 min (8 faces) on 16 vCPUs (Intel Xeon), summing to 3.1 min.", "r²SCAN relaxation in a fixed cell, 6 runs (cell with vacuum): from 4.2 min (24 atoms, 64 k-points, 5 steps) to 26 min (64 atoms, 18 k-points, 7 steps) on 16 vCPUs (AMD EPYC), summing to 64 min.", "r²SCAN single point, 9 runs: from 27 s (16 atoms, 832 k-points) to 3.6 min (64 atoms, 40 k-points, cell with vacuum) on 16 vCPUs, summing to 14 min.", "r²SCAN single point, 3 runs (8 atoms): from 14 s (1,573 k-points) to 54 s (1,672 k-points) on 4 vCPUs (AMD EPYC), summing to 1.8 min.", "Together these used 22 vCPU-hours.", "These runs were for 6 cuts of its faces together."]}}